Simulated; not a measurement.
{"formula": "NbS2", "space_group": "R-3m", "property": "orbital make-up of the electronic states", "method": {"name": "r²SCAN+rVV10, with Löwdin's projections of the states", "program": "our DFT code", "known_error": "In our tests on 61 crystals, our DFT code and VASP agreed within 0.05 eV on a centre and 1 point on a share nine times in ten, but another choice of orbitals often changes a share by 10 to 60% of itself, and typically moves a centre by 0.1 eV, or by 0.3 for an early metal's d and 0.7 for a metal's p."}, "notes": ["Our DFT code projects the states on free atoms' orbitals, made orthogonal by Löwdin's method, and our own script averages over energy, so counts and shares are approximate.", "A shell's centre is the mean energy of the middle 80% of its filled states, over all its element's atoms, and its marks are the means around their 10% and 90% points. Its count includes its share of the bonds, so a formally empty shell has one too.", "Energies are from the Fermi level, and states are counted down to −17 eV. A shell may have gaps between its marks, so its centre is a mean and needn't be a level. Weight in a distant band can pull a mark far out, and the centre too.", "Densities of states are of both spins, and are converged to about 5%, except beside narrow peaks and in dips. Those at the Fermi level are averaged over about 0.1 eV, so beside a steep edge they take in its tail.", "The rest of the states lies in shells that aren't named, such as most elements' outer s, or in no orbital, as between the atoms. Most metals' empty p shells aren't projected on, so their neighbours' counts and shares take in part of that weight."], "caution": "The crystal's structure or ground state is in some doubt; see the notes after the results.", "values": {"filled_shells": {"Nb 4d": {"electrons_per_atom": 4.0, "centre_eV": null, "lower_mark_eV": null, "upper_mark_eV": -0.5}, "S 3p": {"electrons_per_atom": 4.4, "centre_eV": -3.72, "lower_mark_eV": -5.6, "upper_mark_eV": -1.8}}, "states_at_the_fermi_level_per_eV_per_atom": 0.62, "mean_states_per_eV_per_atom_in_ranges_from_the_fermi_level": {"−1.5 to 0 eV": 0.27, "−0.3 to 0 eV": 0.46, "0 to 0.3 eV": 0.71, "0 to 1.5 eV": 0.56}, "shares_at_the_fermi_level_percent": {"Nb 4d": 71, "S 3p": 25, "the rest": 4}, "states_at_the_fermi_level_per_eV_per_atom_of_its_element": {"Nb 4d": 1.32, "S 3p": 0.23}}, "structure": {"cell": {"a": 3.373, "c": 18.238}, "sites": [["Nb", "3a", 0, 0, 0], ["S", "6c", 0, 0, 0.2495]], "relaxed_in": "r²SCAN+rVV10", "starting_structure": "a calculated one from the Materials Project"}, "ground_state": {"method": "r²SCAN+rVV10", "program": "our DFT code", "energy_above_hull_meV_per_atom": 50, "magnetic_order": "none"}, "notes_on_the_results": {"notes": ["Part of Nb 4d lies far down, among the s bands, which pull its lower mark down to −9.9 eV, and can pull its centre too, which comes out at −3.91 eV, so neither is given as a value.", "Within 1.5 eV of the Fermi level the density of states, per eV and atom and averaged over about 0.1 eV, is highest (0.79) at +0.10 eV. It stays above half of that from −0.28 to +0.33 eV. Within 1.5 eV of the Fermi level it is lowest (0.11) at −1.20 eV.", "The remaining notes are on the crystal's structure and ground state.", "The crystal lies 50 meV per atom above another structure of this formula, one from the Materials Project in space group P6_3/mmc."]}, "run_times": {"this_property": ["Our DFT code, r²SCAN+rVV10 single point with density of states (3 atoms, 12×12×12 k-mesh, 23×23×23 k-mesh for the density of states): 5 s on 16 vCPUs (AMD EPYC)."]}}